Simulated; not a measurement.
{"material": "amorphous Sr₀.₇Hf₀.₃O₁.₃ on GaN", "family": "amorphous insulators on GaN and silicon carbide", "design": {"channel": "GaN", "host": "Sr", "guest": "Hf", "share": 0.3, "nitrogen": 0}, "what": "band alignment of amorphous Sr₀.₇Hf₀.₃O₁.₃ on GaN(0001)", "method": "The line-up is the mean of 10 stacks in r²SCAN, and the insulator's edges are the median of 6 vibrating cells in dielectric-dependent PBE0. All were quenched with the learned potential PET-MAD. The channel's edges are HSE06's, with spin–orbit coupling. The code is our DFT code, but for the channel's lattice and spin–orbit shift and the permittivity, which are VASP's. The interfaces are abrupt, with no interlayer. A stack has a gap if r²SCAN gives it over 0.3 eV at its one k-point. The others are averaged in, and the barriers are unsound if they are the majority. VASP is version 6.6.1, in our patched build r9 for the channel, and our patched build r10 for the permittivity. Stacks and cells of the glass are tested by their structures, with limits of our own, and those that fail are left out of the means. A stack fails if no chain of bonds leads through its insulator, if it holds a molecule of N₂, or if it partly crystallised. A cell of the glass fails for either of the last two reasons, and also counts as partly crystallised if neighbouring cations' bond-order vectors q₆ overlap by over 0.5 on average. One with a bond between two anions is also run in r²SCAN on 2×2×2 k-points, and fails unless it has a gap of at least 0.5 eV there. Any that fail several tests are counted under only one. The method's own check against measurements was made without these tests. PET-MAD gives forces in two ways, as the gradient of its energy and by a quicker direct prediction, which needn't agree with it. The glass alone was quenched with the gradient. The stacks, and the glasses in the method's own check against measurements, were quenched with the direct forces. On average, the middles of the stacks' films are 85% as dense as the glass. The optical permittivity is from r²SCAN in VASP.", "check_against_measurements": {"summary": "Barriers for holes were compared with 18 photoemission values from three groups, mostly of simple oxides on GaN. A change of insulator within one group's values was 0.63 eV off, against 1.03 eV for predicting no change, but among the metal oxides alone it was hardly better than predicting no change. Barriers for electrons failed the same check (1.6 eV off, no better than no change), and oxynitrides, the interface's own dipole and the other properties are unchecked.", "properties": {"barrier for holes": {"bar": "missed, with an error in a change of 0.63 eV, where 0.5 was allowed and predicting no change gives 1.03", "least_change_taken_as_resolved": "0.65 eV"}}, "failed": {"barrier for electrons": "an error in a change of 1.63 eV, against a bar of 0.50 and 1.60 for predicting no change"}}, "known_limit": "Against 12 measured cases on GaN and SiC, ten of this method's conduction edges were within about 0.8 eV, as often high as low. MgO's was about 3 eV too low, and that of an oxide of Al and Ti 1.5 eV too high. So a change in the barrier for electrons between insulators was no better than predicting none.", "caveats": ["By our own rule, a cell is partly crystallised if its cations' strongest Bragg peak is over half a perfect crystal's. Glassy ones have 0.15 to 0.4 of it, and some lie between.", "The hybrid's gaps of these glasses can miss those of real films by about 2 eV either way. Silica's is 9.9 eV against a measured 8.9 (Afanas'ev and Stesmans, 2000), and MgO's barriers on GaN are 2.3 eV for holes and 0.1 for electrons, against a measured 1.2 and 2.8 (Supardan and colleagues, 2019)."], "percent_of_stacks_with_a_gap": 100.0, "channel_gap_ev": 3.154, "values": {"electron_barrier_ev": 1.66, "hole_barrier_ev": 0.265, "insulator_gap_ev": 5.079, "density_g_cm3": 5.565, "optical_permittivity": 3.302}, "standard_errors_of_sampling": {"electron_barrier_ev": 0.108, "hole_barrier_ev": 0.125, "insulator_gap_ev": 0.097, "density_g_cm3": 0.039, "optical_permittivity": 0.022}, "tests_of_the_structures": {"stacks": {"calculated": 10, "passed": 10}, "cells_of_the_glass": {"calculated": 6, "passed": 6}}, "definitions": "The barrier for holes is the channel's valence edge less the insulator's, and that for electrons is the insulator's conduction edge less the channel's. By our own rule, the glass's valence edge passes over one filled level for every 20 anions, which in oxides usually puts it 0.2 to 0.7 eV under the highest, and with nitrogen can put it further. Its conduction edge passes over up to as many empty levels that are spread over fewer than ten atoms.", "run_times": ["r²SCAN and HSE06 on the channel's crystal in our DFT code (4 atoms): 11 s on 16 vCPUs (Intel Xeon).", "melt and quench of the insulator on the channel with PET-MAD, 10 runs (283 atoms): 1,116 to 3,912 s each on 16 vCPUs (AMD EPYC).", "r²SCAN relaxation of the stack in our DFT code, 10 runs (373 atoms): 439 to 1,441 s each on 16 vCPUs (Intel Xeon).", "melt, quench and vibrations of the glass with PET-MAD, on its energy's gradient, 6 runs (99 atoms): 1,680 to 2,573 s each on 4 vCPUs (Intel Xeon).", "r²SCAN relaxation of the glass in our DFT code, 6 runs (99 atoms): 107 to 550 s each on 16 vCPUs (AMD EPYC).", "levels of the glass in our DFT code, once with HSE06 and twice with dielectric-dependent PBE0, 6 runs (99 atoms): 433 to 685 s each on 16 vCPUs (AMD EPYC, Intel Xeon)."]}